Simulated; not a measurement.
{"formula": "Hg4Se3S", "space_group": "Pmn2_1", "property": "surface energy and work function", "of": {"face": "(0 1 0)", "termination": "Hg2Se2, with Hg2SeS at 1.24 Å beneath it as cut"}, "method": {"name": "r²SCAN+rVV10 on a slab", "program": "dft"}, "notes": ["The cut breaks 6.6 Hg–Se (2.66 Å) bonds per nm², for the two new faces together.", "The slab is bare and stoichiometric. A learned potential (PET-OMat) chose its cut and starting positions, from which r²SCAN+rVV10 relaxed it.", "The values leave out spin–orbit coupling."], "caution": "Some of these results are doubtful; see the notes after them.", "values": {"surface_energy_J_per_m2": null, "work_function_eV": null}, "structure": {"cell": {"a": 8.591, "b": 7.447, "c": 7.035}, "sites": [["Hg", "2a", 0, 0.1547, 0], ["Hg", "2a", 0, 0.8276, 0.4856], ["Hg", "4b", 0.244, 0.671, 0.0025], ["Se", "2a", 0, 0.1619, 0.6215], ["Se", "4b", 0.2486, 0.333, 0.1232], ["S", "2a", 0, 0.8319, 0.1219]], "relaxed_in": "r²SCAN+rVV10", "starting_structure": "a calculated one from the Alexandria database", "slab": {"atoms": 32, "thickness_A": 14.9, "surface_cell": {"a": 7.03, "b": 8.59, "gamma": 90.0}}}, "ground_state": {"method": "r²SCAN+rVV10", "program": "dft", "energy_above_hull_meV_per_atom": 34, "magnetic_order": "none"}, "notes_on_the_results": {"notes": ["More than 3.5 Å below the face, neighbouring atoms move 0.8 Å against each other as the slab relaxes, so it may no longer be a piece of this crystal. So its figures are unreliable, and none is given as a value.", "The remaining notes are on the crystal's structure and ground state.", "The ground state's bands, in r²SCAN+rVV10, touch or overlap only slightly, and that functional can close a real gap."], "on_the_method": {"known_error": "None applies, since it gives no value."}}, "run_times": {"this_property": ["The learned potential PET-OMat, first guess at the structure, which DFT may not use (16 atoms): 8 s on 4 vCPUs (AMD EPYC).", "The learned potential PET-OMat, screening and relaxations of candidate slabs, 3 runs (at most 112 atoms): from 50 s (1 face) to 4.5 min (13 faces) on 16 vCPUs, summing to 6.2 min.", "r²SCAN+rVV10 relaxation in a fixed cell (32 atoms, 24 k-points, cell with vacuum, 9 steps): 8 s on one H100 GPU.", "r²SCAN+rVV10 relaxation in a fixed cell (32 atoms, 24 k-points, cell with vacuum, 9 steps): 2.7 min on 16 vCPUs (AMD EPYC).", "r²SCAN+rVV10 single point, 5 runs: from 2.2 min (16 atoms, 504 k-points) to 8.5 min (32 atoms, 40 k-points, cell with vacuum) on 4 vCPUs (Intel Xeon), summing to 24 min.", "r²SCAN+rVV10 single point with band energies (32 atoms, 40 k-points, bands at 14 k-points, cell with vacuum): 2.0 min on 16 vCPUs (AMD EPYC).", "r²SCAN+rVV10 relaxation in a fixed cell (32 atoms, 30 k-points, cell with vacuum, 7 steps): 8 s on one H100 GPU.", "r²SCAN+rVV10 relaxation in a fixed cell, 2 runs (32 atoms, 30 k-points, cell with vacuum): 92 s (5 steps) and 2.0 min (9 steps) on 16 vCPUs (Intel Xeon).", "r²SCAN+rVV10 single point, 3 runs (32 atoms, cell with vacuum): from 60 s (56 k-points) to 1.8 min (64 k-points) on 16 vCPUs, summing to 4.3 min.", "r²SCAN+rVV10 single point with band energies, 2 runs (32 atoms, cell with vacuum): 84 s (64 k-points, bands at 20 k-points) and 2.5 min (56 k-points, bands at 16 k-points) on 16 vCPUs.", "Together these used 7.6 vCPU-hours and 16 s of an H100.", "These runs were for 5 cuts of its faces together."]}}